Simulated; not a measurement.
{"formula": "AgCuIn2S4", "space_group": "I-4", "property": "surface energy and band edges", "of": {"face": "(1 1 2)", "terminations": ["AgCuIn2, with 3 S at 0.77 Å beneath it as cut", "S, with 3 S at 0.19 Å beneath it as cut"]}, "method": {"name": "r²SCAN on a slab", "program": "dft"}, "notes": ["The cut breaks 3.6 In–S (2.48 to 2.50 Å), 1.8 Ag–S (2.54 Å) and 1.8 Cu–S (2.32 Å) bonds per nm², for the two new faces together.", "The slab's two sides differ, so its energy and stress are their means, and any pair of numbers is in the order of the terminations.", "The slab is bare and stoichiometric. A learned potential (PET-OMat) chose its cut.", "The remaining notes are on the crystal's structure and ground state.", "r²SCAN puts Cu's and Ag's filled d levels too high, so such a compound's gap is typically 0.6 to 1.1 eV too narrow, and can close."], "caution": "Some of these results are doubtful; see the notes after them.", "values": {"mean_surface_energy_J_per_m2": null, "ionisation_energy_eV": null, "electron_affinity_eV": null}, "structure": {"cell": {"a": 5.671, "c": 11.362}, "sites": [["Ag", "2a", 0, 0, 0], ["Cu", "2c", 0, 0.5, 0.25], ["In", "2b", 0, 0, 0.5], ["In", "2d", 0, 0.5, 0.75], ["S", "8g", 0.2318, 0.2588, 0.3668]], "relaxed_in": "r²SCAN", "starting_structure": "a calculated one from the Materials Project", "slab": {"atoms": 48, "thickness_A": 19.7, "surface_cell": {"a": 6.95, "b": 8.02, "gamma": 90.0}}}, "ground_state": {"method": "r²SCAN", "program": "dft", "energy_above_hull_meV_per_atom": 6, "magnetic_order": "none"}, "notes_on_the_results": {"notes": ["As cut, the slab seems to have an electric field inside, from a polar cut or from charge that passes between its sides, and it wasn't relaxed. Another termination of this face needn't have one. Such a field tilts a slab's levels, and makes its energy depend on its thickness. So its figures are unreliable, and none is given as a value."], "on_the_method": {"known_error": "None applies, since it gives no value."}}, "run_times": {"this_property": ["The learned potential PET-OMat, first guess at the structure, which DFT may not use (8 atoms): 9 s on 4 vCPUs (AMD EPYC).", "The learned potential PET-OMat, screening and relaxations of candidate slabs, 4 runs (at most 128 atoms): from 62 s (1 face) to 7.6 min (14 faces) on 16 vCPUs, summing to 12 min.", "r²SCAN single point, 21 runs: from 16 s (48 atoms, 3 k-points, cell with vacuum) to 8.2 min (96 atoms, 28 k-points, cell with vacuum) on 16 vCPUs (AMD EPYC), summing to 35 min.", "r²SCAN single point, 8 runs: from 22 s (8 atoms, 170 k-points) to 68 s (16 atoms, 132 k-points) on 4 vCPUs (AMD EPYC), summing to 5.0 min.", "r²SCAN relaxation in a fixed cell, 8 runs (cell with vacuum): from 29 s (24 atoms, 16 k-points, 5 steps) to 2.4 min (72 atoms, 8 k-points, 5 steps) on 16 vCPUs (AMD EPYC), summing to 8.0 min.", "r²SCAN single point with band energies, 4 runs (cell with vacuum): from 82 s (32 atoms, 25 k-points, bands at 29 k-points) to 3.7 min (72 atoms, 10 k-points, bands at 22 k-points) on 16 vCPUs (AMD EPYC), summing to 8.1 min.", "r²SCAN single point with band energies, 2 runs (8 atoms, bands at 1 k-point): 10 s (75 k-points) and 12 s (5×5×5 k-mesh) on 4 vCPUs (AMD EPYC).", "HSE06 single point (8 atoms, 75 k-points): 12 s on 16 vCPUs (AMD EPYC).", "HSE06 single point, 4 runs (cell with vacuum): from 9.6 min to 13 min (both of those: 24 atoms, 9 k-points) on 16 vCPUs (AMD EPYC), summing to 44 min.", "Together these used 29 vCPU-hours.", "These runs were for 6 cuts of its faces together."]}}